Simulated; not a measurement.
{"formula": "Gd3BiO7", "space_group": "P-1", "property": "vacancy", "of": {"defect": "O vacancy", "site": ["O", "2i", 0.294, 0.0714, 0.514], "charge": 0}, "method": {"name": "r²SCAN supercell, relaxed in a fixed cell", "program": "dft", "known_error": "In 25 pure metals the vacancy's energy was 0.3 eV from the measured one on average and up to 1.1 eV off, and O's in twelve oxides 0.8 eV and up to 1.9; no alloy or metallic compound was checked, and of magnetic compounds only two oxides, whose O vacancies were 0.3 and 0.9 eV too high."}, "notes": ["It is in an antiferromagnetic supercell of 66 atoms that repeats every 10.0 Å.", "In the compound the chemical potential of O is at most its element's, and wherever it is lower, the vacancy costs less by as much.", "Only the neutral defect was calculated, though in a crystal with a gap a charged one may cost less.", "An element's sites are numbered in the order in which the structure lists them.", "The values leave out spin–orbit coupling.", "The remaining notes are on the crystal's structure and ground state.", "The gap in r²SCAN is typically 20 to 30% too narrow, by our tests.", "r²SCAN can choose the wrong magnetic order, or give one to a crystal that really has none."], "caution": "The crystal's structure or ground state is in some doubt; see the notes after the results.", "values": {"formation_energy_with_its_atom_put_in_its_element_eV": 1.68, "the_same_with_no_atom_moved_eV": 3.53, "element_as": "O₂ molecules", "change_of_net_moment_muB": 0.0}, "structure": {"cell": {"a": 6.574, "b": 6.568, "c": 7.737, "alpha": 73.08, "beta": 89.76, "gamma": 81.45}, "sites": [["Gd", "2i", 0.2626, 0.4791, 0.3855], ["Gd", "2i", 0.269, 0.4638, 0.8825], ["Gd", "2i", 0.4616, 0.9953, 0.252], ["Bi", "1a", 0, 0, 0], ["Bi", "1b", 0, 0, 0.5], ["O", "2i", 0.0691, 0.6571, 0.619], ["O", "2i", 0.0745, 0.6729, 0.0391], ["O", "2i", 0.1161, 0.9063, 0.2742], ["O", "2i", 0.294, 0.0714, 0.514], ["O", "2i", 0.2974, 0.0744, 0.9522], ["O", "2i", 0.4427, 0.3541, 0.1672], ["O", "2i", 0.4532, 0.3631, 0.6545]], "relaxed_in": "r²SCAN", "starting_structure": "a guess, made by putting other elements into another crystal's structure, and relaxing or resizing it with learned potentials"}, "ground_state": {"method": "r²SCAN", "program": "dft", "energy_above_hull_meV_per_atom": 0, "magnetic_order": "antiferromagnetic", "kind_of_order_is_decided_in_this_method": false}, "notes_on_the_results": {"notes": ["Of the sites that DFT relaxed, the cheapest is O4.", "Relaxing moves the nearest atoms: 1 Bi by 0.13 Å inwards; 2 Gd by 0.14 Å outwards.", "The crystal's gap in r²SCAN is 1.87 eV, and the vacancy leaves no level deep in it, and no free electrons or holes. Its filled levels lie up to about 0.1 eV above the valence band, so any electrons that it frees lie there or lower.", "A learned potential (PET-OMat) gave DFT its first guesses, and found no other low minimum by pushing the atoms around this vacancy. From the undistorted crystal, DFT reached the same energy. Also relaxed: O2 from its first guess, 0.12 eV higher (its largest move is O's 0.23 Å and its highest filled level lies about 0.4 eV above the valence band); O7, 0.40 eV higher (its largest move is O's 0.69 Å and its highest filled level lies about 0.5 eV above the valence band); O3, 0.56 eV higher (its largest move is O's 0.42 Å); O1 from its first guess, 0.58 eV higher; O2 from a pushed guess, 0.64 eV higher; O5, 0.74 eV higher; O1 from a pushed guess, 0.95 eV higher. A further site was relaxed only with that potential, which puts O6 higher, though it can misrank them.", "The remaining notes are on the crystal's structure and ground state.", "An estimate puts this formula's other structure higher. It rests on a stored DFT result in the DFT code's r²SCAN+rVV10, shifted by a fit to the scale of the DFT code's r²SCAN. Only the shift depends on a structure that a learned potential relaxed.", "The magnetic order is undecided, since the lowest states are too close to rank with confidence."]}, "run_times": {"this_property": ["The learned potential PET-OMat, relaxations of a supercell with a vacancy (65 atoms, 7 defect positions): 96 s on 16 vCPUs (AMD EPYC).", "r²SCAN relaxation in a fixed cell, 14 runs (8 k-points, spin-polarised): from 73 s (66 atoms, 5 steps) to 3.1 min (65 atoms, 13 steps) on 16 vCPUs (AMD EPYC), summing to 24 min.", "r²SCAN single point, 10 runs (spin-polarised): from 15 s (22 atoms, 24 k-points) to 80 s (65 atoms, 18 k-points) on 16 vCPUs (AMD EPYC), summing to 8.0 min.", "Together these used 9.1 vCPU-hours.", "Its runs, timed or not, include those on the perfect crystal, but not any shared ones behind its element's energy."]}}